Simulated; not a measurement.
{"formula": "Ag2Hf3OF12", "space_group": "R-3m", "property": "spin–orbit splittings at the band edges", "method": {"name": "r²SCAN with spin–orbit coupling", "program": "dft", "known_error": "In our tests on 11 semiconductors with no atom heavier than tellurium, r²SCAN's split-off energies were typically 5% under the measured ones (in Carrier and Wei, arXiv:cond-mat/0403409), while its gaps are usually too narrow, and its spin splittings have had only one test against measurement (Sakano et al., arXiv:1205.3005)."}, "notes": ["The bands, and so the gap, were made self-consistent with spin–orbit coupling, with no atom moved.", "The crystal has an inversion, which with time reversal keeps every level twofold, so no band's spins are split.", "Coordinates of k are in the reciprocal axes of the conventional cell.", "The remaining notes are on the crystal's structure and ground state.", "r²SCAN puts Cu's and Ag's filled d levels too high, so such a compound's gap is typically 1 to 2 eV too narrow, and can close."], "values": {"r²SCAN_gap_without_the_coupling_eV": 3.52, "r²SCAN_gap_with_the_coupling_eV": 3.43, "valence_top_at": "zone-boundary point k = (0, 0.5, 1)", "conduction_bottom_at": "Γ", "valence_spin_splitting_meV": 0, "valence_spin_splitting_coefficient_α_eV_Å": 0, "conduction_spin_splitting_meV": 0, "conduction_spin_splitting_coefficient_α_eV_Å": 0}, "structure": {"cell": {"a": 7.605, "c": 27.001}, "sites": [["Ag", "3a", 0, 0, 0], ["Ag", "3b", 0, 0, 0.5], ["Ag", "6c", 0, 0, 0.134], ["Hf", "18h", 0.1515, 0.8485, 0.2671], ["O", "6c", 0, 0, 0.2833], ["F", "18f", 0.347, 0, 0], ["F", "18h", 0.1119, 0.8881, 0.5877], ["F", "18h", 0.1433, 0.8567, 0.194], ["F", "18h", 0.1606, 0.8394, 0.9185]], "relaxed_in": "r²SCAN", "starting_structure": "a guess, made by putting other elements into another crystal's structure, and relaxing or resizing it with learned potentials"}, "ground_state": {"method": "r²SCAN", "program": "dft", "energy_above_hull_meV_per_atom": 0, "magnetic_order": "none"}, "notes_on_the_results": {"notes": ["Without the coupling, neither edge is a threefold level that lies clear of the other bands, so no split-off energy is given."]}, "run_times": {"this_property": ["r²SCAN+SOC single point with band energies (36 atoms, 25 k-points, with a search for the band edges over many further k-points): 25 s on 16 vCPUs (AMD EPYC)."]}}